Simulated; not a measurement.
{"formula": "MoCrRh4", "space_group": "Amm2", "property": "magnetocrystalline anisotropy and orbital moments", "method": {"name": "r²SCAN with spin–orbit coupling, in the projected form, by second variation, summed by tetrahedra", "program": "dft", "known_error": "On 20 ferromagnetic metals in our tests, given their measured structures and orders, it had the measured easy direction for 16 and the anisotropy constant within a factor of two for 10, but another order can reverse its sign. r²SCAN has no unique form for spins that can tilt. On 60 random magnets with small cells, in the DFT code but with smearing, older PAW data and coarser k-meshes, the spin–orbit part in its multicollinear form, which we trust less, differed from the projected form's by a median of 21%, and had the other sign for 6. In the projected form, second variation came within 10% of self-consistent runs for 56 of the 58 of those that had both."}, "notes": ["The anisotropy is for 0 K, and includes the dipolar energy. We haven't tested the orbital moments against measurements.", "An element's sites are numbered as they come in the structure.", "The remaining notes are on the crystal's structure and ground state.", "r²SCAN puts the magnetic metals Cr, Fe and Co too low in energy beside many of their compounds, so one that has been made can seem unstable, most of all where that element is among its competing phases.", "r²SCAN can give a metal moments that are too large, or that the real one lacks, and can choose the wrong order."], "structure": {"cell": {"a": 4.333, "b": 2.731, "c": 14.056}, "sites": [["Mo", "2a", 0, 0, 0], ["Cr", "2b", 0.5, 0, 0.2223], ["Rh", "2a", 0, 0, 0.3352], ["Rh", "2a", 0, 0, 0.6697], ["Rh", "2b", 0.5, 0, 0.5569], ["Rh", "2b", 0.5, 0, 0.8858]], "relaxed_in": "r²SCAN", "starting_structure": "a calculated one from the Alexandria database"}, "values": {"anisotropy_constant_MJ_per_m3": 0.39, "anisotropy_energy_meV_per_magnetic_atom": 0.2, "easy_axis": "[0 1 0.93]", "hard_axis": "a", "direction_is_clear_of_the_k_point_error": true, "orbital_moments_μB": {"spins along [0 1 0.93]": {"Cr": 0.007, "Rh4": 0.002}, "spins along [0 1 −0.04]": {"Cr": 0.013, "Rh4": -0.003}}}, "ground_state": {"method": "r²SCAN", "program": "dft", "energy_above_hull_meV_per_atom": 57, "magnetic_order": "antiferromagnetic"}, "notes_on_the_results": {"notes": ["In the calculated order, spins are opposed in all of the Cr–Cr pairs at 2.73 Å. The real crystal's pattern can be another.", "Spin–orbit coupling is added to the collinear state by second variation. In r²SCAN the spin moments within atomic spheres are Cr ±2.63 μB.", "The easiest direction is [0 1 0.93]. Spins along [0 1 −0.04] cost 0.203 meV per magnetic atom more, and along a, the hardest, 0.386. The barrier between the first two is K = 0.391 MJ/m³, to within about 0.034 from the k-points and how they are summed. The order has less symmetry than the crystal, and this is for the domain whose spins are reversed by the shortest step along [0 1 −1] and kept by that along [011].", "In meV per magnetic atom, the energy along [0 1 −0.04] less that along [0 1 0.93] is made of +0.131 from spin–orbit coupling in second variation with smearing, +0.024 from removing the smearing and +0.047 from the dipolar fields between the atoms (without a sample's shape). Half the change in each element's spin–orbit energy is Mo −0.052, Cr −0.040, Rh +0.209. That splits what two elements cause together equally between them, and would add up to the first part if second order were exact.", "Orbital moments are means over a site's atoms, projected on orthogonalised (Löwdin) atomic orbitals, in second variation, and positive where parallel to the atom's spin.", "The dipolar part is summed over the spin density of the run without spin–orbit coupling. It leaves out each atom's field on itself, taking an atom to be all the points that lie nearest to it. With touching spheres as the atoms, it would be +0.048 meV per magnetic atom, in place of +0.047.", "In its projected form, r²SCAN sees the spin density only along the direction that is being tested, so a tilt of the spins away from that direction has no exchange field.", "The finest k-mesh has 1,920 points. The directions' energies are summed on it by tetrahedra, which have no smearing but converge more slowly with the k-mesh. The density, the spin and orbital moments and the elements' shares have a Gaussian smearing of 0.1 eV. The PAW data and the cutoff, of 528 eV, are the defaults of the DFT code."]}, "run_times": {"this_property": ["r²SCAN single point (12 atoms, 240 k-points, spin-polarised): 78 s on 8 vCPUs (Intel Xeon).", "NumPy and SciPy, dipolar sum over the spin density: 9 s on 8 vCPUs (Intel Xeon).", "r²SCAN single point with force-theorem magnetic anisotropy, continued from the converged state (12 atoms, 240 k-points, 1,920-point k-mesh for the non-self-consistent bands, spin-polarised): 19 min on 8 vCPUs (Intel Xeon).", "Together these used 2.7 vCPU-hours."]}}